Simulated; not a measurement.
{"formula": "PbEr2S4", "space_group": "Pnma", "property": "effective masses", "method": {"name": "r²SCAN without spin–orbit coupling or phonons, as the bare bands' conductivity masses, averaged over each edge's carriers at 300 K", "program": "Our DFT code and BoltzTraP2 26.3.1", "known_error": "Without spin–orbit coupling, masses in compounds of Tl, Pb, Bi, Po or At can be far off, and in our tests on two lead chalcogenides were about four times the measured ones or more."}, "notes": ["A carrier's mass is the harmonic mean over directions.", "The distance to the next band is the least at one k-point, among the states within 0.1 eV of the edge.", "Spin–orbit coupling on its heavy atoms can change the masses markedly.", "Real 4f levels, which are left out, can lie within the gap, and then take the place of a band edge.", "Coordinates of k are in the reciprocal axes of the conventional cell.", "The remaining notes are on the crystal's structure and ground state.", "Er is calculated as trivalent, with its 4f electrons held in the core, so their moment and levels are left out. Its PAW file is pslibrary's, regenerated with an added f projector that was set by agreement with VASP.", "The gap in r²SCAN is usually too narrow, but the 4f levels that are left out, above all Pr's and Tb's, can really lie inside a wide gap, and make the real one narrower still.", "With spin–orbit coupling a gap in r²SCAN is usually too narrow, so it needn't be nearer the real one than the gap without.", "The ground state's values with spin–orbit coupling are our DFT code's without it, plus the changes that VASP finds in r²SCAN, since our DFT code can't add it with our PAW files that hold 4f electrons in the core."], "caution": "The crystal's structure or ground state is in some doubt; see the notes after the results.", "structure": {"cell": {"a": 11.982, "b": 3.939, "c": 14.298}, "sites": [["Pb", "4c", 0.2251, 0.25, 0.163], ["Er", "4c", 0.0607, 0.25, 0.3907], ["Er", "4c", 0.0835, 0.25, 0.8994], ["S", "4c", 0.0878, 0.25, 0.5766], ["S", "4c", 0.2942, 0.25, 0.8306], ["S", "4c", 0.3734, 0.25, 0.527], ["S", "4c", 0.4827, 0.25, 0.2876]], "relaxed_in": "r²SCAN", "starting_structure": "a calculated one from the Materials Project"}, "values": {"electron_mass_mₑ": 1.7, "electron_masses_by_direction_mₑ": {"along b": 1.3, "along c": 1.7, "along a": 2.3}, "electron_density_of_states_mass_mₑ": 4.3, "effective_density_of_conduction_states_at_300_K_per_cm3": 2.2e+20, "conduction_bottom_at": "near k = (0.06, 0.42, 0.44)", "distance_to_the_next_conduction_band_eV": 0.0, "hole_mass_mₑ": 1.8, "hole_masses_by_direction_mₑ": {"along b": 1.4, "along c": 1.7, "along a": 2.7}, "hole_density_of_states_mass_mₑ": 3.0, "effective_density_of_valence_states_at_300_K_per_cm3": 1.3e+20, "valence_top_at": "Γ", "distance_to_the_next_valence_band_eV": 0.0}, "ground_state": {"method": "r²SCAN", "program": "our DFT code", "energy_above_hull_meV_per_atom": 0, "magnetic_order_without_4f_moments": "none"}, "notes_on_the_results": {"notes": ["The remaining notes are on the crystal's structure and ground state.", "The ground state's band edges weren't searched for again with spin–orbit coupling, so its gap with that may be too wide."]}, "run_times": {"this_property": ["Our DFT code, r²SCAN single point with band energies, 6 runs (28 atoms, 12 k-points): from 13 s (bands at 28 k-points) to 85 s (bands at 251 k-points) on 16 vCPUs (AMD EPYC), summing to 6.2 min.", "Our DFT code, r²SCAN single point with band energies (28 atoms, 12 k-points, bands at 1 k-point): 15 s on 4 vCPUs (AMD EPYC).", "BoltzTraP2, band interpolation and Boltzmann transport (28 atoms, 16 bands, 676 irreducible k-points): 22 s on 4 vCPUs (AMD EPYC).", "Together these used 1.7 vCPU-hours."]}}